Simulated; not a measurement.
{"formula": "BaSe3", "space_group": "P-42_1m", "property": "doping limits", "method": {"name": "r²SCAN+rVV10 supercells of the charged native defects, at one k-point, corrected for their size, and set against HSE06's band edges", "program": "VASP 6.6.1, with our DFT code for the band edges and the permittivity, and pydefect 0.10.1 for the correction", "known_error": "Where two crystals' limits differed by 0.75 eV or more, the one with the lower value had reached the higher measured carrier density in 26 of 26 p-type pairs, mostly against three oxides, and 36 of 47 n-type ones, and in wide gaps the limits can be too hopeful by 0.7 eV or more."}, "notes": ["The limits are from vacancies of Ba and Se; the vacancy of a whole Se₃ group; interstitial Ba and Se; the antisites Ba on Se and Se on Ba. Net charges are in brackets, with any spin. The elements' usual charges are no guide here, so each is taken with its electrons paired at growing charges of both signs, up to one that is too great for it, and beyond 4 only as far as its ions' full charges lead. One that involves only Ba keeps its usual charge, though. Unpaired electrons are tried where one of those states has a level for them. A listed state needn't be the defect's stable one anywhere in the gap, and at a high charge may include carriers that the host traps beside it. A defect that rebuilds its bonds in a way that wasn't calculated may cost less, which would make a limit too hopeful. No group was calculated as an interstitial. The supercell has 48 atoms, and its images lie 10.3 Å apart. There, at one mean-value k-point, away from Γ, VASP relaxed 87 defect structures with PBEsol, and then, with r²SCAN+rVV10, each defect's best at each charge that it held. A relaxation stops, often at its first step in the second functional, once it is predicted to gain under 4 meV more in the first or 8 meV in the second, and that gain is counted. One that runs out of steps may have up to 50 meV left. The size correction (after Kumagai and Oba) uses a static permittivity of 12.3 to 13.9 by axis.", "A limit is the Fermi level at which the first of these native defects costs nothing, and says nothing of whether a dopant dissolves or is shallow.", "The remaining notes are on the crystal's structure and ground state.", "The gap in r²SCAN+rVV10 is typically 20 to 30% too narrow, by our tests."], "caution": "The crystal's structure or ground state is in some doubt; see the notes after the results.", "structure": {"cell": {"a": 7.297, "c": 4.233}, "sites": [["Ba", "2a", 0, 0, 0], ["Se", "2c", 0, 0.5, 0.1713], ["Se", "4e", 0.1917, 0.6917, 0.4848]], "relaxed_in": "r²SCAN+rVV10", "starting_structure": "a measured one from the Crystallography Open Database"}, "values": {"host_band_gap_eV": 1.91, "p_type_limit_above_valence_band_eV": -0.36, "n_type_limit_below_conduction_band_eV": 0.25, "growth_for_these_limits": "the best for each doping"}, "ground_state": {"method": "r²SCAN+rVV10", "program": "our DFT code", "energy_above_hull_meV_per_atom": 0, "magnetic_order": "none"}, "notes_on_the_results": {"notes": ["Aligned by the mean electrostatic potential, HSE06's valence-band top lies 0.35 eV below r²SCAN+rVV10's, and its conduction-band bottom 0.29 eV above r²SCAN+rVV10's, whose gap is 1.28 eV with the supercell's settings. The chemical potentials are bounded by the crystal's competing phases, calculated in our DFT code with r²SCAN+rVV10 at 0 K. Any lower form of its own formula is ignored.", "p-type limit: −0.36 eV, counted from the valence-band top into the gap, and so inside the band. Only with the Fermi level there would the Se vacancy (3+, spin 1/2) and interstitial Se (4+) cost nothing. This is in the growth that favours p-type doping most, with chemical potentials, counted from the elements at 0 K, of −5.02 eV for Ba and −0.01 eV for Se.", "In that growth, with the Fermi level at the valence-band top, the formation energies, in the order in which the donors would pin it, are 1.09 eV for the Se vacancy (3+, spin 1/2), 1.45 eV for interstitial Se (4+), 0.74 eV for interstitial Se (2+), 1.21 eV for interstitial Se (3+, spin 1/2), 1.57 eV for Se on Ba (3+, spin 1/2), 2.21 eV for Se on Ba (4+), 1.20 eV for Se on Ba (2+, spin 1), 0.63 eV for the Se vacancy (+, spin 1/2), 1.27 eV for the Se vacancy (2+), 1.33 eV for the Se₃ vacancy (2+), 1.04 eV for Se on Ba (+, spin 1/2), 1.24 eV for interstitial Se (+, spin 1/2), 2.52 eV for Ba on Se (2+), 2.83 eV for interstitial Ba (2+), 2.01 eV for the Se₃ vacancy (+, spin 1/2), 3.33 eV for Ba on Se (+, spin 1/2) and 3.72 eV for interstitial Ba (+, spin 1/2). Where a defect costs more at a greater charge, by these energies it never takes that charge with the Fermi level in the gap. Around the Se vacancy (3+, spin 1/2), its nearest Se (at first 2.38 Å away) moves about 0.6 Å outwards, and two Se have formed a bond of 2.52 Å.", "n-type limit: 0.25 eV, counted from the conduction-band bottom into the gap. With the Fermi level there, the Ba vacancy (2−) costs nothing. By HSE06's edges that is too near the edge to tell whether n-type doping is hindered. This is in the growth that favours n-type doping most, with chemical potentials, counted from the elements at 0 K, of −4.65 eV for Ba and −0.14 eV for Se, in equilibrium with solid BaSe from the Materials Project.", "In that growth, with the Fermi level at the conduction-band bottom, the formation energies, in the order in which the acceptors would pin it, are −0.50 eV for the Ba vacancy (2−), 0.01 eV for the Se vacancy (2−), 0.62 eV for Se on Ba (4−), 0.71 eV for Se on Ba (3−, spin 1/2), 0.71 eV for Se on Ba (2−), 1.81 eV for interstitial Se (4−), 0.45 eV for the Se vacancy (−, spin 1/2), 1.70 eV for interstitial Se (3−, spin 1/2), 1.24 eV for interstitial Se (2−), 1.05 eV for the Ba vacancy (−, spin 1/2), 2.70 eV for Ba on Se (2−), 1.35 eV for interstitial Se (−, spin 1/2), 1.68 eV for Se on Ba (−, spin 1/2) and 2.93 eV for Ba on Se (−, spin 1/2). Where a defect costs more at a greater charge, by these energies it never takes that charge with the Fermi level in the gap. For the Se vacancy (4−), a lower form of interstitial Se (4−) and Ba on Se (4−) there is only a rough estimate from PBEsol, by which each would pin the Fermi level later. Around the Ba vacancy (2−), its 12 nearest Se (at first 3.35 to 3.72 Å away) move by under 0.05 Å on average.", "The Se vacancy (4+), the Se₃ vacancy (4+), the Se₃ vacancy (3+), Ba on Se (4+) and Ba on Se (3+) are left out, since each doesn't hold that charge here, and takes electrons from the valence band or from distant atoms. The Se₃ vacancy (2−) and the Se₃ vacancy (−) are left out, since each doesn't hold that charge here, and gives electrons to the conduction band or to distant atoms. Whether a defect holds a charge was tested only in PBEsol or r²SCAN, so a state that is left out might be held with the Fermi level between r²SCAN's band edge and HSE06's. Both limits lie beyond r²SCAN's own band edges, so such a state could pin the Fermi level sooner. A hole or an electron in a wide orbital that is made of a band's own states is taken to move with that band's edge from r²SCAN to HSE06. The formation energies above include that change, which is 0.69 eV for the Se vacancy (2+), 0.35 eV for the Se vacancy (3+, spin 1/2), 0.35 eV for Se on Ba (2+, spin 1), 0.69 eV for Se on Ba (4+), 0.69 eV for Se on Ba (3+, spin 1/2) and 0.35 eV for the Ba vacancy (−, spin 1/2).", "The remaining notes are on the crystal's structure and ground state.", "Learned potentials relaxed some other structures of this formula and put them higher, and DFT didn't calculate them, so one may still be lower."]}, "run_times": {"this_property": ["Our DFT code, r²SCAN single point, 2 runs (8 atoms): 6 s (48 k-points) and 14 s (160 k-points) on 4 vCPUs (Intel Xeon 6975P-C).", "Our DFT code, r²SCAN single point with band energies, 5 runs (8 atoms): from 6 s (48 k-points, bands at 6 k-points) to 34 s (48 k-points, bands at 47 k-points) on 4 vCPUs, summing to 68 s.", "Our DFT code, HSE06 single point with band energies (8 atoms, 64 k-points, bands at 1 k-point): 53 s on 16 vCPUs (AMD EPYC).", "Our DFT code, r²SCAN DFPT Γ-point phonons, permittivity and Born charges with their ground state (8 atoms, 90 k-points, further k-points of its own for the field's response): 52 s on 16 vCPUs (AMD EPYC).", "pydefect, finite-size charge corrections, 120 runs: 2 to 5 s each on 4 vCPUs, summing to 4.8 min.", "Its runs, timed or not, include those on the perfect crystal, and any on an element, but not those behind its hull of competing phases."]}}